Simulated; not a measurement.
{"formula": "La2Rh4Ge3Si", "space_group": "P-4m2", "property": "plasma frequency and Fermi velocity", "method": {"name": "r²SCAN", "program": "The DFT code and BoltzTraP2 26.3.1", "known_error": "In our tests on 28 metals, its plasma frequencies missed the measured ones by 13% in the median and were mostly too high, most of all in the magnets Fe and FeSn, at 1.7 and 2.6 times the measured."}, "notes": ["BoltzTraP2 interpolated the bands from 288 irreducible k-points. The sums over the Fermi surface are at 300 K, without spin–orbit coupling. The plasma frequency is Drude's, unscreened. All electrons are taken to have one mean free path λ, which isn't calculated. Correlations that make electrons heavier are left out."], "values": {"plasma_frequency_eV": 4.04, "rms_fermi_velocity_1e5_m_per_s": 4.34, "resistivity_times_mean_free_path_1e-16_ohm_m2": 13.9, "lowest_plasma_frequency_eV": 2.32, "highest_plasma_frequency_eV": 4.67, "resistivity_times_mean_free_path_along_best_axis_1e-16_ohm_m2": 10.6, "resistivity_times_mean_free_path_along_worst_axis_1e-16_ohm_m2": 38.6}, "structure": {"cell": {"a": 4.271, "c": 10.064}, "sites": [["La", "2g", 0, 0.5, 0.2574], ["Rh", "1a", 0, 0, 0], ["Rh", "1b", 0.5, 0.5, 0], ["Rh", "2g", 0, 0.5, 0.6221], ["Ge", "1c", 0.5, 0.5, 0.5], ["Ge", "2g", 0, 0.5, 0.8712], ["Si", "1d", 0, 0, 0.5]], "relaxed_in": "r²SCAN", "starting_structure": "a calculated one from the Alexandria database"}, "ground_state": {"method": "r²SCAN", "program": "dft", "energy_above_hull_meV_per_atom": 38, "magnetic_order": "none"}, "notes_on_the_results": {"notes": ["The plasma frequency is 4.67 eV in the ab plane and 2.32 along c, with a root mean square of 4.04. On their own k-mesh, these sums have 0.61 states per eV and atom at the Fermi level.", "The resistivity times λ is 10.6 × 10⁻¹⁶ Ω m² in the ab plane and 38.6 along c, with a harmonic mean of 13.9."]}, "run_times": {"this_property": ["r²SCAN single point with band energies (10 atoms, 256 k-points, bands at 50 k-points): 16 s on 4 vCPUs (AMD EPYC).", "r²SCAN single point with band energies, 4 runs (10 atoms, 256 k-points): from 13 s (bands at 126 k-points) to 31 s (bands at 320 k-points) on 16 vCPUs (AMD EPYC), summing to 89 s.", "BoltzTraP2, band interpolation and Boltzmann transport, 3 runs (10 atoms, 7 bands): from 3 s (50 irreducible k-points) to 4 s (288 irreducible k-points) on 4 vCPUs (Intel Xeon), summing to 11 s.", "Together these used 26 vCPU-minutes."]}}